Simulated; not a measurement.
{"formula": "Au12In3Ga", "space_group": "P4/mmm", "property": "relaxed structure and formation energy", "method": {"name": "r²SCAN", "program": "dft", "known_error": "On alloys and other crystals with few anions or none in our tests, it missed measured formation enthalpies by 0.05 eV per atom and volumes by 1.5% on average. Its competing phases and elements may have used any of our builds. Put on one zero, their energies agreed within 0.13 meV per atom in nine of ten, but about one magnetic run in fifty ended in another state."}, "notes": ["A learned potential took the relaxation's first steps, and DFT finished it. No distortion of lower symmetry was looked for, except any that an order of spins or orbitals brings, so the crystal may be unstable against one.", "The values with spin–orbit coupling rest on a further run, with no atom moved. All the others leave it out.", "The hull is built from a list of measured and predicted phases of these elements, in the same method. Most of those were relaxed by a learned potential and then loosely by DFT, which in a few left the potential's cell as it was.", "In our tests the cohesive energies of 22 transition metals missed by 0.4 eV per atom on average, and a compound carries its elements' errors in proportion.", "The states at the Fermi level are averaged over about 0.1 eV.", "A label such as Au1 counts that element's sites, in the structure's order.", "The formation energy is relative to fcc Au, tetragonal In and α-Ga.", "Our list of phases has no other structure of this formula, so none was compared."], "structure": {"cell": {"a": 4.182, "c": 16.546}, "sites": [["Au", "1a", 0, 0, 0], ["Au", "1b", 0, 0, 0.5], ["Au", "2g", 0, 0, 0.2543], ["Au", "4i", 0, 0.5, 0.1271], ["Au", "4i", 0, 0.5, 0.381], ["In", "1c", 0.5, 0.5, 0], ["In", "2h", 0.5, 0.5, 0.2538], ["Ga", "1d", 0.5, 0.5, 0.5]], "relaxed_in": "r²SCAN", "before_relaxation": {"source": "a calculated one from the Alexandria database", "space_group": "P4/mmm", "cell": {"a": 4.25, "c": 16.544}, "sites": [["Au", "1a", 0, 0, 0], ["Au", "1b", 0, 0, 0.5], ["Au", "2g", 0, 0, 0.2543], ["Au", "4i", 0, 0.5, 0.1272], ["Au", "4i", 0, 0.5, 0.381], ["In", "1c", 0.5, 0.5, 0], ["In", "2h", 0.5, 0.5, 0.2541], ["Ga", "1d", 0.5, 0.5, 0.5]]}}, "values": {"formation_energy_eV_per_atom": -0.09, "energy_above_hull_meV_per_atom": 46, "cohesive_energy_eV_per_atom": 3.28, "band_gap_eV": 0.0, "states_at_fermi_level_per_eV_per_atom": 0.32, "unenhanced_sommerfeld_coefficient_mJ_per_K2_per_mol_of_atoms": 0.76, "density_g_per_cm3": 15.94, "volume_Å3_per_atom": 18.09, "magnetic_order": "none", "formation_energy_with_spin_orbit_eV_per_atom": -0.09, "band_gap_with_spin_orbit_eV": 0.0, "states_at_fermi_level_with_spin_orbit_per_eV_per_atom": 0.34, "dimensions_of_bonding": 3, "is_polar": false, "nearest_neighbours_Å": {"Au–Au": 2.87, "Au–Ga": 2.87, "Au–In": 2.96}, "neighbours": {"Au1, Au3 and Au4": "4 In at 2.96 to 2.97 Å and 8 Au at 2.96 to 2.97 Å [cuboctahedron]", "Au2": "8 Au at 2.87 Å and 4 Ga at 2.96 Å [cuboctahedron]", "Au5": "8 Au (2 at 2.87 and 6 at 2.96 Å), 2 Ga at 2.87 Å and 2 In at 2.97 Å [cuboctahedron]", "In1 and In2": "12 Au at 2.96 to 2.97 Å [cuboctahedron]", "Ga": "12 Au (8 at 2.87 and 4 at 2.96 Å) [cuboctahedron]"}, "lowest_mixture_of_other_formulas": [{"formula": "Au10In3", "space_group": "P6_3/m", "share_of_atoms": 0.731, "formation_energy_eV_per_atom": -0.131, "structure_is_from": "the Materials Project"}, {"formula": "Au3Ga2", "space_group": "Pnma", "share_of_atoms": 0.156, "formation_energy_eV_per_atom": -0.187, "structure_is_from": "Alexandria"}, {"formula": "Au5In", "space_group": "R32", "share_of_atoms": 0.113, "formation_energy_eV_per_atom": -0.095, "structure_is_from": "Alexandria"}], "energy_above_that_mixture_meV_per_atom": 46}, "notes_on_the_results": {"notes": ["No lower state came from starting with parallel spins."]}, "run_times": {"relaxation_and_ground_state": ["The learned potential PET-MAD, first guess at the structure, which DFT may not use (16 atoms): 17 s on 4 vCPUs (Intel Xeon).", "r²SCAN single point, 4 runs (16 atoms): from 25 s (144 k-points, light settings) to 43 s (144 k-points, spin-polarised, light settings) on 4 vCPUs (Intel Xeon), summing to 2.2 min.", "r²SCAN single point (16 atoms, 726 k-points): 12 s on 16 vCPUs (AMD EPYC).", "r²SCAN relaxation, 2 runs (16 atoms): 11 s (243 k-points, 8 steps) and 60 s (726 k-points, 7 steps) on 16 vCPUs.", "r²SCAN single point with band energies (16 atoms, 196 k-points, bands at 102 k-points): 23 s on 16 vCPUs (Intel Xeon).", "r²SCAN single point with density of states (16 atoms, 98 k-points, 784-point k-mesh for the density of states): 28 s on 16 vCPUs (Intel Xeon).", "r²SCAN+SOC single point with density of states (16 atoms, 98 k-points, 784-point k-mesh for the density of states): 33 s on 16 vCPUs (AMD EPYC).", "Together these used 55 vCPU-minutes."]}}